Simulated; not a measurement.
{"material": "amorphous Ge₃₇As₃₀S₃₃", "family": "infrared chalcogenide glasses", "design": {"base": "S", "second": "Ge", "second_percent": 37, "third": "As", "third_percent": 30, "fourth": null, "fourth_percent": 0}, "nominal_atomic_percent": {"As": 30.0, "Ge": 37.0, "S": 33.0}, "method": "A learned potential (a NEP) cooled 6 melts of about 100 atoms (starting temperature 1200 K) at 0.7 K/ps, under 0.3 GPa, and another, PET-MAD, annealed them. r²SCAN+rVV10 then relaxed each glass's atoms and volume at 0 K. The melts were cooled under a load, which was chosen to bring six trial glasses near their measured densities. So fast a quench leaves more disorder than a real glass has, and the composition may really crystallise or unmix. VASP then calculated the cells in r²SCAN+rVV10 at one k-point, without spin. A cell counts as relaxed if no force is over 0.15 eV/Å. A learned potential proposes how the ions follow a strain or a field, and directions in which it slides are pinned. That can leave one cell's modulus a fifth too high. The moduli are Voigt's averages, an upper bound. Neighbours are counted within 0.4 Å of the sum of their covalent radii but not across four-membered rings, and their means are over the atoms. The mean bond length averages each kind of bond's median. The formation energy is from the elements' crystals and molecules, whose runs had their own cutoff and k-meshes, with no correction. The electrons' responses are plain r²SCAN's. The spectrum is of independent electrons on a finer mesh, with the empty bands raised by HSE06's shift. Tauc's line is fitted where α is 100,000 to 400,000 per cm. The index is at 1550 nm, from that spectrum alone. The index leaves out the defects' absorption, below the Tauc gap or under 0.25 eV in r²SCAN. A nearly gapless cell's index can be a fifth from the others'.", "check_against_measurements": {"summary": "Against measurements on chalcogenide films and glasses, this method's mean error, and its root-mean-square error in a change, were: density 3% low and 4% (32 cases, and 1 with no value); Young's modulus 14% low and 20% (32 cases); index 7% high and 11% (18 cases); dielectric constant κ 4% high and 24% (8 cases, and 2 with no value); Tauc gap 22% low and 29% (27 cases). Over amorphous materials of all sorts, they were 1% high and 2% for 50 bond lengths, and 1% high and 13% for 53 coordination numbers. Between like materials the Tauc gap did no better than predicting no change. There were too few cases to judge dielectric constant κ. No formation energy or thermal conductivity was compared.", "properties": {"density": {"bar": "met", "least_change_taken_as_resolved": "10%"}, "Young's modulus": {"bar": "missed, with an error in a change of 20%, against a bar of 13% and 44% for predicting no change", "least_change_taken_as_resolved": "22%"}, "refractive index": {"bar": "missed, with an error in a change of 11%, against a bar of 3.5% and 22% for predicting no change", "least_change_taken_as_resolved": "13%"}, "mean bond length": {"bar": "missed, with an error in a change of 2.7% among films, against a bar of 2% and 22% for predicting no change", "least_change_taken_as_resolved": "4%"}, "mean coordination number": {"bar": "missed, with an error in a change of 13% (15% among films), against a bar of 10% and 69% for predicting no change", "least_change_taken_as_resolved": "17%"}}, "failed": {"Tauc gap, between like materials": "an error in a change of 29%, against a bar of 9% and 24% for predicting no change"}}, "remarks": ["Tauc's line is fitted to the cells' mean r²SCAN spectrum of independent electrons, raised by that much, where α is 100,000 to 400,000 cm⁻¹."], "density_g_per_cm3": {"mean": 4.121, "standard_error": 0.019, "cells": 6}, "youngs_modulus_gpa": {"mean": 38.388, "standard_error": 1.122, "cells": 6}, "refractive_index": {"mean": 3.507, "standard_error": 0.092, "cells": 4}, "static_dielectric_constant": {"mean": 16.359, "standard_error": 1.657, "cells": 3}, "tauc_gap_ev": {"mean": 0.913, "standard_error": 0.103, "cells": 4}, "mean_coordination": {"mean": 3.02, "standard_error": 0.01, "cells": 6}, "mean_bond_length_angstrom": {"mean": 2.392, "standard_error": 0.002, "cells": 6}, "formation_energy_ev_per_atom": {"mean": -0.07, "standard_error": 0.003, "cells": 6}, "reuss_lower_bound_on_youngs_modulus_gpa": 35.737, "neighbours": {"As": {"As": {"number": 1.578, "median_distance_angstrom": 2.488}, "Ge": {"number": 1.383, "median_distance_angstrom": 2.488}, "S": {"number": 0.139, "median_distance_angstrom": 2.271}}, "Ge": {"As": {"number": 1.122, "median_distance_angstrom": 2.488}, "Ge": {"number": 0.784, "median_distance_angstrom": 2.52}, "S": {"number": 1.815, "median_distance_angstrom": 2.279}}, "S": {"As": {"number": 0.126, "median_distance_angstrom": 2.271}, "Ge": {"number": 2.035, "median_distance_angstrom": 2.279}}}, "spectrum": {"note": "Near and below the gap it includes the defect states that so fast a quench leaves.", "photon_energy_ev": [0.4, 0.9, 1.4, 1.9, 2.4, 2.9, 3.4, 3.9], "epsilon_2": [0.0, 2.329, 3.28, 4.833, 6.961, 8.428, 10.042, 11.201]}, "notes_on_the_results": {"remarks": ["Cell 1 gave no response to a field. Its ε∞ was very uneven or far too large, as a level in the gap can make it, and is left out.", "HSE06's highest filled and lowest empty levels at Γ, which may be a defect's, lie 0.64, 0.99, 1.03, 0.77 eV apart in the cells. It puts the six levels on each side of the gap 0.37 eV further apart, on average, than r²SCAN does.", "The cells' own indices are 3.677, 3.565, 3.234, 3.538, and those cells' mean density is 4.104 g/cm³."]}, "run_times": ["melt and quench on a learned NEP in LAMMPS, and an anneal on PET-MAD-S 1.6, 6 runs (100 atoms): 981 to 1,513 s each on 4 vCPUs (Intel Xeon).", "r²SCAN+rVV10 relaxation in VASP, 6 runs (100 atoms): 292 to 1,403 s each on 16 vCPUs (AMD EPYC, Intel Xeon).", "r²SCAN response to a field in VASP, 4 runs (100 atoms): 2,047 to 2,653 s each on 16 vCPUs (AMD EPYC).", "r²SCAN+rVV10 force constants in VASP, 4 runs (100 atoms): 372 to 777 s each on 16 vCPUs (AMD EPYC, Intel Xeon).", "r²SCAN+rVV10 elastic constants in VASP, 6 runs (100 atoms): 642 to 2,442 s each on 16 vCPUs (AMD EPYC).", "HSE06 levels in VASP, 4 runs (100 atoms): 143 to 201 s each on 16 vCPUs (AMD EPYC).", "r²SCAN optical spectrum in VASP, 4 runs (100 atoms): 435 to 1,002 s each on 16 vCPUs (AMD EPYC)."]}